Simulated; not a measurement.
{"formula": "LuUO4", "space_group": "R-3m", "property": "magnetic ground state among collinear orders", "method": {"name": "r²SCAN+U (U = 1 eV on uranium)", "program": "dft", "known_error": "On oxides and halides of Ce and uranium we have tested it on only two measured magnets, which are too few to give its error."}, "notes": ["The moments are spins alone, and a site's is that within a sphere whose radius is about 0.4 of its atom's shortest bond.", "A label such as O2 counts that element's sites, in the structure's order.", "The values with spin–orbit coupling rest on a further run, with no atom moved and the spins started along c. All the others leave it out. A small change in an actinide's spin doesn't show that the coupling matters little.", "The moments on uranium are the spins alone, without the orbital moment, which opposes the spin and is usually as large or larger. The real moments on uranium, and their order, may be quite different, or they may vanish.", "In our tests on UO₂, CeO₂ and CeF₃, the gap in r²SCAN+U was about 1 to 3 eV too narrow (against the measured gaps in Chen and Kaltsoyannis, J. Phys. Chem. C 126, 11426, 2022; Lukens et al., Chemical Science, 2023; and Itoh et al., Journal of Luminescence, 2009).", "With spin–orbit coupling a gap in r²SCAN+U is usually too narrow, so it needn't be nearer the real one than the gap without.", "The nearest spins form triangles, whose three spins can't all be opposed. So a non-collinear order, which this search leaves out, may be lower."], "caution": "Some of these results are doubtful; see the notes after them.", "structure": {"cell": {"a": 3.846, "c": 17.599}, "sites": [["Lu", "3a", 0, 0, 0], ["U", "3b", 0, 0, 0.5], ["O", "6c", 0, 0, 0.13], ["O", "6c", 0, 0, 0.379]], "relaxed_in": "r²SCAN+U (U = 1 eV on uranium)", "starting_structure": "a calculated one from the Alexandria database"}, "values": {"magnetic_order": "antiferromagnetic", "kind_of_order_is_decided_in_this_method": true, "net_moment_μB_per_formula_unit": 0.0, "site_moments_μB": {"U": [0.86, -0.86], "O2": [0.03, -0.03]}, "with_spin_orbit": {"sizes_of_spin_moments_μB": {"U": 0.78}}, "without_it_on_the_same_k_points": {"sizes_of_spin_moments_μB": {"U": 0.86}}, "list_of_orders": [{"order": "the ground state's order (spins opposed in half of the U–U pairs at 3.82 Å, 1/3 at 6.27 Å and all at 6.57 Å)", "energy_meV_per_magnetic_atom": -9.2}, {"order": "spins opposed in half of the U–U pairs at 3.82 Å, 1/3 at 6.27 Å and none at 6.57 Å", "energy_meV_per_magnetic_atom": -9.0}, {"order": "spins opposed in half of the U–U pairs at 3.82 Å, 2/3 at 6.27 Å and all at 6.57 Å", "energy_meV_per_magnetic_atom": -9.0}, {"order": "spins opposed in all of the U–U pairs at 3.82 Å, 1/3 at 6.27 Å and none at 6.57 Å", "energy_meV_per_magnetic_atom": -2.1}, {"order": "parallel spins", "energy_meV_per_magnetic_atom": 0}]}, "ground_state": {"method": "r²SCAN+U", "program": "dft", "energy_above_hull_meV_per_atom": 33}, "notes_on_the_results": {"notes": ["By their coarse meshes of k-points, the list's energies can be several meV off.", "The crystal lies 33 meV per atom above another structure of this formula, one from our own calculations in space group I4/mcm.", "Spins are opposed in 2/3 of the U–U pairs at 3.85 Å. The spins form alternating (101) layers, 3.3 Å apart.", "This is the lowest state found from eight collinear starts. The list's distances and energies, per U, are from rougher runs with fewer k-points, on the structure relaxed from parallel spins. With the two compared states relaxed and with the full k-points, this state lies 9.3 meV per U below parallel spins. The list leaves out further states, from −1.9 up.", "An order of the f orbitals strains the crystal by up to 1.7% and shifts atoms by up to 0.01 Å, which is averaged out in the structure that is given. Before that averaging, U has 8 O (2 at 2.13, 2 at 2.27 and 4 at 2.33 Å).", "The electrons with a U may settle in several states, and this is the lowest that a search found in this cell. The orbitals with a U have less symmetry than the starting structure, and the atoms were free to follow. An order of f orbitals can distort a crystal far more here than it really does."]}}